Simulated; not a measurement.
{"material": "amorphous SiO₂/largely crystalline HfO₂ with an oxide layer of Y", "family": "dipole layers between amorphous silica and largely crystalline hafnia", "design": {"dopant": "Y", "codopant": null, "share": 50}, "added_cations_1e14_per_cm2": {"Y": 7.26}, "method": "Learned potentials made this structure. NEP89 quenched the two films, and PET-MAD relaxed them, and then, with every mass set to 25 u, melted the middle of the stack at 5000 K, held it at 3200 K for 4.5 ps, cooled it to 1400 K in 9 ps and then to 100 K, and relaxed it. r²SCAN at 500 eV (PAW, Γ point, dipole correction) then relaxed it for up to 12 steps, towards 0.12 eV/Å. Atoms tagged 0 stayed where the potentials put them, and those tagged 2 moved as one body. The undoped stacks' and crystalline oxides' values were calculated beforehand in the DFT code, with the same PAW files. A threshold shift is the vacuum step of a blank, which is the same stack with a layer of HfO₂, less this stack's.", "check_against_measurements": "This method missed its check: for six elements, differences between mean shifts were 0.32 V off, where 0.25 was allowed and predicting no change gives 0.44. That supports a large change's direction, and not its size. The other quantities are unchecked. Measured with Y alone, in other stacks: −0.14 V for 0.1 nm of its oxide, and −0.22 V for 0.7 nm (Zheng et al., IEEE Transactions on Electron Devices, 2022).", "limits": "There is no silicon channel, gate metal or fixed charge, and the layer was put at the interface by hand. The potentials have no explicit long-range electrostatics. PET-MAD's energies favour large dipoles more than r²SCAN's do, so it probably exaggerates differences between layers. The slab's free faces can set its gap. The melt's height is fixed by an assumed volume for each oxide, which the added thickness mostly repeats.", "note": "This is one small glass. Its step scatters from glass to glass by 0.6 to 1.2 V, depending on the layer, so only the mean of many is a prediction. A state's shares are as the DFT code divides it among the atoms, and another division would give other shares.", "zero_of_the_shifts": "The blank only adds HfO₂ to HfO₂, which should shift nothing, yet its vacuum step lies 0.26 ± 0.05 V from that of the stack with no layer, for an unknown cause. So the zero of these shifts is unsure by about that much, and those from the blank were mostly more negative than the measured ones.", "threshold_shift_of_all_cells_V": {"mean": -0.468, "standard_error": 0.07, "cells": 128, "mean_from_the_stack_with_no_layer": -0.203}, "r2SCAN": {"vacuum_step_hafnia_less_silica_eV": 0.773, "slab_gap_eV": 3.832, "highest_filled_state_shares": {"Si": 0.0, "O": 0.96, "Hf": 0.04, "Y": 0.0}, "lowest_empty_state_shares": {"Si": 0.06, "O": 0.53, "Hf": 0.26, "Y": 0.15}, "threshold_shift_V": -1.17, "largest_force_left_eV_per_angstrom": 0.056, "dopants": {"Y": {"effective_coordination_number": 5.5, "oxygen_bond_angstrom": 2.261, "share_of_its_oxygens_on_Si": 0.55, "share_of_its_oxygens_on_Hf": 0.74}}, "Si_O_Si_bridges": 37, "oxygens_on_one_Si": 22, "O_O_bonds": 0}, "structure_from_the_learned_potentials": {"cell_angstrom": [10.5, 10.5, 30.0], "elements": "Si O O Si Si Si Si O O Si Si O Si O O O O O O Si O O Si O O O O Si O Si O Si O O O O O O Si O O O Si O Si O Si Si O Si O Si Si O O Si O O O O O O O Si O Si O O O O O O O O O O Hf O O O O O O Hf Hf O Hf Hf Hf Hf O Hf O O Hf Hf Hf O O O O O O Hf Hf O O O O O O O Hf O O Hf O O O O O Hf O Hf O O O O O O O Hf O Hf O Hf Hf O O O Hf O Hf Hf O O Y Y Y O O O O Y Y O O O O Y O O Y Y", "tags": "11100111110010101000110110011010100010101011100001110010100110110111010111121121121111111211121121112122112111212211122121112212122112112111221111111111111111111111", "positions_angstrom": [[0.364, 0.543, 13.594], [2.449, 5.618, 9.993], [10.424, 9.531, 14.088], [3.596, 3.694, 6.524], [5.059, 10.08, 8.344], [7.56, 9.761, 12.864], [0.894, 8.686, 17.474], [5.955, 2.519, 10.014], [1.701, 3.733, 13.651], [5.82, 10.335, 16.737], [6.963, 6.134, 8.112], [6.933, 4.547, 8.402], [10.182, 9.873, 11.154], [4.485, 0.013, 5.134], [6.094, 9.552, 12.173], [4.47, 0.942, 7.648], [9.758, 1.717, 13.676], [0.477, 1.61, 7.791], [4.698, 9.013, 7.196], [1.615, 8.083, 6.983], [5.211, 3.476, 12.417], [10.356, 5.927, 9.224], [4.222, 6.594, 6.477], [8.656, 10.043, 11.708], [8.209, 3.66, 10.659], [10.227, 4.294, 7.133], [6.672, 10.283, 8.511], [4.644, 9.953, 11.5], [1.649, 0.971, 14.572], [5.058, 1.201, 6.131], [4.553, 1.06, 11.814], [3.952, 9.093, 5.733], [10.119, 10.392, 9.635], [4.401, 7.62, 5.196], [2.312, 8.982, 5.774], [0.42, 6.954, 6.911], [1.158, 7.224, 18.081], [8.428, 6.353, 7.409], [3.598, 4.39, 9.537], [5.656, 6.439, 7.22], [0.212, 8.346, 11.477], [4.059, 3.789, 8.072], [4.822, 2.502, 11.163], [3.454, 3.12, 10.536], [7.295, 3.276, 9.406], [4.502, 2.638, 5.68], [7.608, 0.792, 7.612], [0.862, 3.185, 7.608], [8.03, 2.126, 8.483], [5.595, 6.539, 10.618], [4.261, 10.226, 16.323], [0.89, 4.972, 10.022], [9.959, 5.845, 7.65], [2.048, 3.235, 6.508], [7.914, 8.277, 13.537], [10.395, 0.1, 8.045], [6.798, 6.904, 9.575], [1.39, 3.783, 9.035], [3.802, 5.15, 5.876], [4.465, 9.928, 9.852], [3.444, 9.301, 12.46], [8.996, 0.065, 7.183], [7.69, 0.258, 14.13], [4.962, 4.981, 12.896], [0.916, 9.347, 7.784], [2.113, 5.276, 13.741], [4.914, 5.185, 10.047], [4.476, 7.644, 10.792], [6.688, 1.162, 6.296], [0.401, 4.659, 11.465], [2.917, 7.122, 7.392], [5.985, 6.079, 12.19], [6.49, 1.25, 16.272], [9.581, 2.919, 19.58], [9.212, 7.56, 21.077], [6.844, 0.342, 24.866], [8.857, 5.092, 15.665], [5.758, 10.084, 18.415], [8.773, 6.118, 23.226], [6.415, 6.144, 22.081], [1.159, 2.58, 17.571], [10.038, 4.078, 22.485], [5.159, 5.121, 14.46], [7.309, 3.572, 18.996], [3.61, 10.037, 18.905], [9.555, 7.176, 15.396], [1.687, 2.881, 15.541], [5.726, 6.154, 20.279], [0.287, 2.432, 21.462], [5.371, 5.918, 23.736], [1.224, 8.286, 20.532], [5.733, 2.468, 21.752], [2.367, 5.074, 18.038], [3.684, 9.51, 23.694], [3.517, 3.279, 18.596], [10.408, 6.05, 21.992], [7.71, 7.696, 22.52], [4.092, 2.66, 20.602], [7.043, 5.799, 16.065], [0.282, 5.738, 19.981], [6.756, 4.92, 24.71], [3.759, 10.367, 20.806], [0.476, 7.619, 22.99], [5.604, 9.961, 23.676], [2.778, 6.748, 16.749], [8.895, 10.145, 20.003], [7.517, 2.785, 22.776], [3.732, 7.444, 21.354], [5.443, 3.759, 18.133], [6.334, 4.178, 20.644], [2.095, 2.581, 22.611], [6.632, 8.271, 20.684], [2.848, 0.653, 22.438], [6.169, 7.989, 23.846], [3.621, 7.739, 18.481], [9.895, 7.378, 13.442], [7.336, 5.825, 19.095], [6.489, 0.374, 22.059], [4.729, 4.205, 22.713], [9.146, 5.577, 13.52], [3.617, 6.65, 24.238], [3.047, 4.105, 21.695], [1.626, 9.956, 18.128], [6.956, 10.234, 20.16], [8.652, 9.376, 23.137], [9.996, 0.91, 22.581], [9.664, 5.351, 17.555], [9.008, 2.505, 24.815], [0.91, 0.713, 20.572], [1.944, 5.744, 22.203], [4.564, 1.396, 23.262], [0.454, 4.199, 18.572], [7.894, 3.339, 16.985], [8.286, 1.034, 23.696], [2.193, 5.413, 15.358], [10.384, 9.434, 21.723], [8.41, 4.161, 23.911], [3.527, 3.146, 16.289], [1.683, 3.479, 20.141], [3.88, 5.222, 20.058], [2.567, 7.777, 22.994], [1.562, 9.708, 22.742], [2.372, 6.825, 19.903], [8.439, 1.972, 15.384], [1.326, 6.659, 13.268], [0.688, 0.371, 11.998], [9.207, 7.027, 18.94], [9.257, 3.651, 12.506], [2.462, 7.473, 11.478], [4.04, 7.586, 15.379], [9.46, 0.705, 16.539], [9.799, 8.878, 17.666], [6.641, 9.02, 16.159], [5.778, 3.602, 15.964], [6.113, 7.168, 14.805], [6.822, 1.802, 19.914], [3.409, 5.566, 12.7], [3.528, 1.354, 18.39], [1.64, 8.414, 16.04], [10.353, 0.828, 18.597], [7.684, 3.553, 14.391], [10.153, 3.467, 15.534], [8.781, 9.285, 15.701], [3.038, 9.539, 14.766]]}, "structure_after_r2SCAN": {"cell_angstrom": [10.5, 10.5, 30.0], "elements": "Si O O Si Si Si Si O O Si Si O Si O O O O O O Si O O Si O O O O Si O Si O Si O O O O O O Si O O O Si O Si O Si Si O Si O Si Si O O Si O O O O O O O Si O Si O O O O O O O O O O Hf O O O O O O Hf Hf O Hf Hf Hf Hf O Hf O O Hf Hf Hf O O O O O O Hf Hf O O O O O O O Hf O O Hf O O O O O Hf O Hf O O O O O O O Hf O Hf O Hf Hf O O O Hf O Hf Hf O O Y Y Y O O O O Y Y O O O O Y O O Y Y", "tags": "11100111110010101000110110011010100010101011100001110010100110110111010111121121121111111211121121112122112111212211122121112212122112112111221111111111111111111111", "positions_angstrom": [[0.571, 0.72, 13.488], [2.494, 5.663, 9.928], [10.59, 9.72, 13.969], [3.596, 3.694, 6.524], [5.059, 10.08, 8.344], [7.684, 9.936, 12.826], [1.225, 8.986, 17.319], [6.015, 2.582, 10.071], [2.083, 3.904, 13.55], [6.125, 10.582, 16.664], [6.963, 6.134, 8.112], [6.933, 4.547, 8.402], [10.286, 9.997, 11.136], [4.485, 0.013, 5.134], [6.203, 9.731, 12.143], [4.47, 0.942, 7.648], [9.959, 1.883, 13.556], [0.477, 1.61, 7.791], [4.698, 9.013, 7.196], [1.615, 8.083, 6.983], [5.29, 3.653, 12.431], [10.382, 5.939, 9.213], [4.222, 6.594, 6.477], [8.761, 10.191, 11.654], [8.311, 3.733, 10.588], [10.227, 4.294, 7.133], [6.672, 10.283, 8.511], [4.742, 10.131, 11.498], [1.874, 1.153, 14.431], [5.058, 1.201, 6.131], [4.612, 1.212, 11.883], [3.952, 9.093, 5.733], [10.153, 10.452, 9.614], [4.401, 7.62, 5.196], [2.312, 8.982, 5.774], [0.42, 6.954, 6.911], [1.527, 7.537, 17.959], [8.428, 6.353, 7.409], [3.651, 4.454, 9.523], [5.656, 6.439, 7.22], [0.312, 8.47, 11.421], [4.059, 3.789, 8.072], [4.88, 2.649, 11.215], [3.51, 3.223, 10.562], [7.341, 3.301, 9.406], [4.502, 2.638, 5.68], [7.608, 0.792, 7.612], [0.862, 3.185, 7.608], [8.03, 2.126, 8.483], [5.651, 6.621, 10.532], [4.57, 10.524, 16.231], [0.945, 5.003, 10.003], [9.959, 5.845, 7.65], [2.048, 3.235, 6.508], [8.055, 8.456, 13.481], [10.395, 0.1, 8.045], [6.87, 6.968, 9.516], [1.39, 3.783, 9.035], [3.802, 5.15, 5.876], [4.487, 10.064, 9.869], [3.574, 9.403, 12.402], [8.996, 0.065, 7.183], [7.855, 0.45, 14.057], [5.117, 5.191, 12.86], [0.916, 9.347, 7.784], [2.312, 5.474, 13.662], [4.976, 5.253, 9.985], [4.529, 7.72, 10.613], [6.688, 1.162, 6.296], [0.505, 4.727, 11.465], [2.917, 7.122, 7.392], [6.132, 6.218, 12.066], [6.826, 1.482, 16.214], [10.052, 3.283, 19.502], [9.747, 7.986, 20.931], [7.358, 0.747, 24.712], [9.147, 5.297, 15.61], [6.069, 10.411, 18.333], [9.287, 6.523, 23.071], [6.947, 6.535, 21.936], [1.416, 2.921, 17.404], [10.552, 4.483, 22.33], [5.365, 5.37, 14.405], [7.703, 3.973, 18.837], [3.922, 10.36, 18.808], [9.787, 7.386, 15.31], [1.985, 3.074, 15.412], [6.142, 6.584, 20.179], [0.776, 2.828, 21.311], [5.885, 6.323, 23.581], [1.817, 8.697, 20.394], [6.242, 2.872, 21.605], [2.792, 5.385, 17.896], [4.198, 9.914, 23.539], [3.935, 3.606, 18.524], [10.915, 6.45, 21.862], [8.224, 8.101, 22.365], [4.564, 3.024, 20.489], [7.296, 5.933, 15.988], [0.73, 6.11, 19.853], [7.27, 5.324, 24.555], [4.263, 10.719, 20.679], [0.99, 8.024, 22.835], [6.118, 10.366, 23.521], [3.086, 7.016, 16.6], [9.309, 10.559, 19.847], [8.031, 3.19, 22.622], [4.306, 7.767, 21.189], [5.836, 4.045, 17.99], [6.794, 4.582, 20.492], [2.609, 2.986, 22.456], [7.138, 8.655, 20.532], [3.362, 1.058, 22.284], [6.683, 8.394, 23.691], [4.0, 8.07, 18.29], [10.031, 7.54, 13.346], [7.701, 6.243, 18.918], [7.003, 0.779, 21.904], [5.243, 4.61, 22.558], [9.236, 5.778, 13.449], [4.131, 7.054, 24.083], [3.55, 4.506, 21.58], [1.954, 10.271, 17.933], [7.372, 10.625, 20.006], [9.166, 9.78, 22.983], [10.51, 1.315, 22.426], [10.002, 5.604, 17.467], [9.522, 2.91, 24.661], [1.389, 1.095, 20.388], [2.458, 6.149, 22.049], [5.078, 1.8, 23.108], [0.878, 4.552, 18.473], [8.273, 3.584, 16.845], [8.8, 1.439, 23.542], [2.371, 5.673, 15.268], [10.897, 9.84, 21.585], [8.924, 4.566, 23.756], [3.825, 3.369, 16.126], [2.171, 3.863, 19.998], [4.336, 5.575, 19.897], [3.081, 8.182, 22.839], [2.076, 10.113, 22.587], [2.841, 7.163, 19.75], [8.704, 2.172, 15.302], [1.43, 6.763, 13.138], [0.848, 0.504, 11.882], [9.59, 7.346, 18.831], [9.306, 3.806, 12.471], [2.566, 7.624, 11.396], [4.329, 7.855, 15.236], [9.813, 0.935, 16.395], [10.131, 9.128, 17.535], [6.92, 9.24, 16.126], [6.063, 3.809, 15.821], [6.402, 7.368, 14.788], [7.266, 2.197, 19.744], [3.597, 5.831, 12.636], [3.815, 1.688, 18.321], [1.921, 8.679, 15.868], [10.733, 1.196, 18.455], [7.844, 3.675, 14.263], [10.427, 3.722, 15.29], [9.051, 9.509, 15.624], [3.349, 9.814, 14.677]]}, "run_times": ["melt and quench of 2 cells with the learned potential PET-MAD, 64 runs (164 atoms): 2,638 to 8,267 s each on 4 vCPUs (AMD EPYC, Intel Xeon).", "r²SCAN relaxation, 128 runs (164 atoms): 107 to 719 s each on 16 vCPUs (AMD EPYC, Intel Xeon).", "HSE06 single point, 4 runs (164 atoms): 399 to 619 s each on 16 vCPUs (AMD EPYC, Intel Xeon)."]}